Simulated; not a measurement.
{"formula": "Na2SnO3", "space_group": "C2/c", "property": "Mössbauer parameters", "of": {"nucleus": "119Sn"}, "method": {"name": "r²SCAN", "program": "dft", "known_error": "In our tests its isomer shifts missed 27 measured ones by 0.12 mm/s on average, and its splittings were typically a quarter off, and too large for tin(II)."}, "notes": ["The parameters are for atoms at rest. Velocities are for the γ ray of 23.87 keV. The splitting has the sign of eQVzz, for the excited level's tabulated quadrupole moment Q of −132 mb (Stone, IAEA, INDC(NDS)-0833, 2021). A site's number counts its element's sites in the structure's order.", "The isomer shift is against CaSnO₃ or SnO₂, from the density at the nucleus by a straight line that is fitted to the measured shifts of 27 sites. How well it ranks similar crystals hasn't been tested.", "Spin–orbit coupling is left out, which can move the gradients at and beside Sn. In our tests it moved some heavy elements' by next to nothing, and Bi's in Bi₂Se₃ by over half.", "The remaining notes are on the crystal's structure and ground state.", "The gap in r²SCAN is typically 20 to 30% too narrow, by our tests."], "values": {"sites": {"Sn1": {"isomer_shift_mm_per_s": 0.26, "quadrupole_splitting_mm_per_s": -0.27, "Vzz_1e21_V_per_m2": 3.18, "asymmetry": 0.2, "Vzz_axis": "along c"}, "Sn2": {"isomer_shift_mm_per_s": 0.26, "quadrupole_splitting_mm_per_s": -0.28, "Vzz_1e21_V_per_m2": 3.28, "asymmetry": 0.38, "Vzz_axis": "at 62° to its shortest bond (to O)"}}, "mean_isomer_shift_mm_per_s": 0.26}, "structure": {"cell": {"a": 5.53, "b": 9.587, "c": 11.031, "beta": 99.8}, "sites": [["Na", "4c", 0.25, 0.25, 0], ["Na", "4e", 0, 0.5853, 0.25], ["Na", "8f", 0.2369, 0.4212, 0.4998], ["Sn", "4e", 0, 0.2511, 0.25], ["Sn", "4e", 0, 0.9184, 0.25], ["O", "8f", 0.0954, 0.0847, 0.1438], ["O", "8f", 0.1472, 0.4009, 0.1431], ["O", "8f", 0.1488, 0.2304, 0.6444]], "relaxed_in": "r²SCAN", "starting_structure": "a calculated one from the Materials Cloud three-dimensional crystals database, as copied in the data set Massive Atomic Diversity"}, "ground_state": {"method": "r²SCAN", "program": "dft", "energy_above_hull_meV_per_atom": 0, "magnetic_order": "none"}, "notes_on_the_results": {"notes": ["By Löwdin's projections, Sn1's valence shell holds 0.86 s and 1.55 p electrons, of which the p orbital along the axis of Vzz holds 0.52 electrons, and the two across it 0.52 each on average; Sn2's valence shell holds 0.86 s and 1.55 p electrons, of which the p orbital along the axis of Vzz holds 0.52 electrons, and the two across it 0.52 each on average. These counts move charge from anions to cations, so they compare only between sites with like neighbours, and to about 0.03 electron. In our tests an imbalance of under 0.2 electron followed the gradient poorly. In a few test crystals an s electron was worth about +3.6 mm/s of shift, and a p electron −0.4."]}, "run_times": {"this_property": ["r²SCAN single point with electric field gradients (24 atoms, 147 k-points): 13 s on 16 vCPUs (Intel Xeon).", "r²SCAN single point (24 atoms, 147 k-points): 12 s on 16 vCPUs (AMD EPYC).", "Together these used 6.7 vCPU-minutes."]}}